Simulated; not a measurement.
{"formula": "CaMn2Cm2Ti2O12", "space_group": "P1", "property": "band gap", "method": {"name": "HSE06, without phonons or spin–orbit coupling, but for the values that name the coupling", "program": "dft", "known_error": "We have no test on such magnets, and in our tests on four magnetic dioxides of actinides HSE06 missed the measured gap by 0.3 eV on average."}, "notes": ["Excitations within a partly filled d shell can absorb light far below this gap.", "That is with the moments along c, and is only an estimate, since a magnet's band edges may be other states in the two methods.", "The remaining notes are on the crystal's structure and ground state.", "Nearly all the compounds of Cm from which the hull is built are copies of like elements' compounds, so a missing competing phase is likelier than usual.", "r²SCAN+U can choose the wrong magnetic order, or give one to a crystal that really has none."], "caution": "The crystal's structure or ground state is in some doubt; see the notes after the results.", "values": {"band_gap_eV": 3.01, "gap_type": null, "least_direct_gap_eV": null, "band_gap_with_spin_orbit_eV": 2.55, "sizes_of_the_largest_moments_within_atomic_spheres_μB": {"Cm": 6.45, "Mn": 2.57}}, "structure": {"cell": {"a": 5.325, "b": 5.368, "c": 7.58, "alpha": 89.77, "beta": 90.01, "gamma": 89.64}, "sites": [["Ca", "1a", 0.0019, 0.0051, 0.0003], ["Mn", "1a", 0.0069, 0.5371, 0.2503], ["Mn", "1a", 0.5061, 0.0323, 0.7514], ["Cm", "1a", 0.0166, 0.0755, 0.5], ["Cm", "1a", 0.5139, 0.4977, 0.0003], ["Ti", "1a", 0.0082, 0.5434, 0.735], ["Ti", "1a", 0.5067, 0.0239, 0.2638], ["O", "1a", 0.077, 0.5446, 0.0054], ["O", "1a", 0.2065, 0.8252, 0.2766], ["O", "1a", 0.2145, 0.8328, 0.7251], ["O", "1a", 0.2733, 0.3112, 0.282], ["O", "1a", 0.2783, 0.307, 0.7197], ["O", "1a", 0.4388, 0.0508, 0.9961], ["O", "1a", 0.576, 0.0209, 0.5051], ["O", "1a", 0.7238, 0.7633, 0.7984], ["O", "1a", 0.7304, 0.7566, 0.2033], ["O", "1a", 0.7794, 0.2513, 0.7888], ["O", "1a", 0.7895, 0.2579, 0.213], ["O", "1a", 0.9417, 0.5292, 0.4957]], "relaxed_in": "r²SCAN+U (U = 1.7 eV on Mn and 1.4 eV on Ti)", "starting_structure": "a guess, made by putting other elements into another crystal's structure, with its cell estimated from like compounds, by learned potentials and a fit to DFT's volumes"}, "ground_state": {"method": "r²SCAN+U", "program": "dft", "energy_above_hull_meV_per_atom": 60, "band_gap_eV": 1.68, "band_gap_with_spin_orbit_eV": 1.22, "magnetic_order": "antiferromagnetic"}, "notes_on_the_results": {"notes": ["Whether the gap is direct is left open, since the calculated cell, of 38 atoms, is nearly 4 copies of a smaller one, whose bands it folds together.", "The gap with spin–orbit coupling is HSE06's, less the 0.46 eV that the coupling takes from the gap in r²SCAN+U on this structure.", "The remaining notes are on the crystal's structure and ground state.", "The ground state's band edges weren't searched for again with spin–orbit coupling, so its gap with that may be too wide."]}, "run_times": {"this_property": ["HSE06 single point with band energies (38 atoms, 18 k-points, bands at 8 k-points, spin-polarised): 35 min on 16 vCPUs (Intel Xeon)."]}}